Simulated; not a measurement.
{"formula": "K2SiO3", "space_group": "P2_1/c", "property": "relaxed structure and ground state", "method": {"name": "r²SCANh", "program": "dft", "in_general": "The crystal is relaxed with density functional theory in a plane-wave PAW code, using r²SCANh, a hybrid of r²SCAN with a tenth of exact exchange, with spin. DFT starts from a learned potential's guess (PET-MAD or PET-OMat) where that lies near the starting structure, and from the starting structure too where the guess goes far. A few collinear magnetic orders are tried wherever a moment survives, and the relaxation keeps the starting symmetry unless such an order lowers it. All this is at 0 K, for perfectly ordered crystals, without zero-point energy, spin–orbit coupling, a Hubbard U or long-range dispersion forces. Here r²SCAN relaxes each crystal first and searches its magnetic orders. r²SCANh then relaxes it again on a coarser k-mesh, and its energy is corrected to the usual mesh by the change that r²SCAN shows between the two. That leaves an error of about 2 meV per atom in an insulator, and up to 20 in a metal. Where both functionals give a crystal no moments and a gap of over 0.15 eV, and r²SCAN shows that the coarser mesh displaces its structure, that is corrected in the same way."}, "structure": {"cell": {"a": 6.255, "b": 12.749, "c": 15.705, "beta": 107.29}, "sites": [["K", "4e", 0.022, 0.1143, 0.4185], ["K", "4e", 0.1099, 0.1177, 0.8604], ["K", "4e", 0.1145, 0.6979, 0.3007], ["K", "4e", 0.2723, 0.5846, 0.5283], ["K", "4e", 0.344, 0.5049, 0.7796], ["K", "4e", 0.4231, 0.6426, 0.998], ["Si", "4e", 0.1728, 0.1187, 0.6359], ["Si", "4e", 0.2729, 0.1515, 0.1021], ["Si", "4e", 0.4687, 0.2461, 0.2862], ["O", "4e", 0.0621, 0.5849, 0.8519], ["O", "4e", 0.1012, 0.0632, 0.114], ["O", "4e", 0.1326, 0.2349, 0.5838], ["O", "4e", 0.2775, 0.7313, 0.6574], ["O", "4e", 0.2853, 0.04, 0.5824], ["O", "4e", 0.3066, 0.1958, 0.3371], ["O", "4e", 0.3503, 0.1432, 0.7369], ["O", "4e", 0.393, 0.1304, 0.0276], ["O", "4e", 0.4698, 0.17, 0.1996]], "relaxed_in": "r²SCANh", "starting_structure": "a measured one from the Crystallography Open Database", "before_relaxation": {"space_group": "P2_1/c", "cell": {"a": 6.27, "b": 12.808, "c": 15.788, "beta": 107.47}, "sites": [["K", "4e", 0.0203, 0.1136, 0.4194], ["K", "4e", 0.1092, 0.1185, 0.8619], ["K", "4e", 0.1189, 0.6938, 0.3005], ["K", "4e", 0.2738, 0.5856, 0.5283], ["K", "4e", 0.3442, 0.5062, 0.7802], ["K", "4e", 0.4253, 0.645, 0.9961], ["Si", "4e", 0.1718, 0.1206, 0.6372], ["Si", "4e", 0.2729, 0.1506, 0.1034], ["Si", "4e", 0.467, 0.245, 0.2875], ["O", "4e", 0.0604, 0.5869, 0.8501], ["O", "4e", 0.1018, 0.0627, 0.1131], ["O", "4e", 0.1327, 0.2363, 0.5846], ["O", "4e", 0.28, 0.7324, 0.655], ["O", "4e", 0.2825, 0.0426, 0.5838], ["O", "4e", 0.3049, 0.1966, 0.3375], ["O", "4e", 0.3492, 0.1441, 0.7373], ["O", "4e", 0.3991, 0.1306, 0.0325], ["O", "4e", 0.4681, 0.1689, 0.2026]]}}, "values": {"volume_Å3_per_atom": 16.61, "density_g_per_cm3": 2.57, "formation_energy_eV_per_atom": -2.542, "band_gap_eV": 5.38, "least_direct_gap_eV": 5.38, "magnetic_order": "none"}, "measured": ["Measured at an unlisted temperature: a = 6.270 Å, b = 12.808 Å, c = 15.788 Å and β = 107.47° (Revue de Chimie Minerale 18, 593, 1981; COD 1530995). The relaxed volume is 1.1% smaller. In the measured cell, the relaxed fractional coordinates put every atom within 0.08 Å of its measured place."], "notes_on_the_results": {"notes": ["Relaxed K₂SiO₃: space group P2_1/c, 72 atoms in the primitive cell, 16.61 Å³ per atom, 2.57 g/cm³", "Neighbours: K1 has 6 O at 2.69 to 2.92 Å. K2 has 6 O (5 at 2.70 to 2.80 and 1 at 3.21 Å). K3 has 6 O at 2.63 to 2.93 Å [2 more O at 3.45 to 3.54 Å]. K4 has 5 O at 2.57 to 2.84 Å [1 more O at 3.49 Å]. K5 has 6 O at 2.58 to 2.78 Å [1 more O at 3.42 Å]. K6 has 8 O at 2.72 to 3.59 Å, 2 K at 3.34 and 3.43 Å and 1 Si at 3.51 Å [1 more O at 4.13 Å]. Si1, Si2 and Si3 have 4 O at 1.59 to 1.67 Å [SiO₄ tetrahedron, angles 103 to 118°]. O1, O5 and O6 have 1 Si at 1.60 Å and 5 K at 2.58 to 3.21 Å. O2 has 1 Si at 1.61 Å and 5 K at 2.71 to 2.76 Å. O3 has 2 Si at 1.67 Å (133° apart) and 5 K (2 at 2.84 to 2.92 and 3 at 3.49 to 3.59 Å). O4 has 1 Si at 1.60 Å and 5 K (4 at 2.73 to 2.88 and 1 at 3.32 Å). O7 and O9 have 2 Si at 1.67 Å (130 to 132° apart) and 2 K at 2.63 to 2.80 Å. O8 has 1 Si at 1.59 Å and 4 K at 2.57 to 3.18 Å. The shortest Si–Si distance is 3.03 Å and K–Si 3.22 Å.", "Formation energy: −2.542 eV per atom, from bcc K (space group Im-3m), Si (space group Fd-3m) and O₂ molecules.", "Magnetism: no moments.", "r²SCAN had relaxed the crystal to 16.69 Å³ per atom.", "Band gap (r²SCANh): 5.38 eV, direct, at Γ. The valence bands are as high at the zone-boundary point k = (0, 0.5, 0.5), to within 0.01 eV. On this structure r²SCAN's gap is 4.55 eV, and direct. Here k is in the reciprocal axes of the conventional cell."]}, "run_times": {"this_calculation": ["The learned potential PET-MAD, first guess at the structure, which DFT may not use (72 atoms): 20 s on 4 vCPUs (AMD EPYC).", "r²SCAN single point, 3 runs (72 atoms): from 61 s to 87 s (both of those: 45 k-points) on 16 vCPUs, summing to 3.6 min.", "r²SCAN single point (72 atoms, 4 k-points): 19 s on 4 vCPUs (AMD EPYC).", "r²SCAN relaxation (72 atoms, 8 k-points, 5 steps): 34 s on 16 vCPUs (Intel Xeon).", "r²SCANh relaxation (72 atoms, 4 k-points, 5 steps): 96 s on 32 vCPUs (Intel Xeon).", "r²SCAN single point with band energies, 2 runs (72 atoms, 8 k-points): 2.4 min (bands at 20 k-points) and 2.5 min (bands at 37 k-points) on 16 vCPUs.", "r²SCANh single point with band energies (72 atoms, 4 k-points, bands at 1 k-point): 44 s on 32 vCPUs (AMD EPYC).", "Together these used 3.7 vCPU-hours."]}}